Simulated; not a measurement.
{"formula": "KAgZnCl4", "space_group": "P2_1/m", "property": "orbital make-up of the electronic states", "method": {"name": "r²SCAN+rVV10, with Löwdin's projections of the states", "program": "our DFT code", "known_error": "In our tests on 61 crystals, our DFT code and VASP agreed within 0.05 eV on a centre and 1 point on a share nine times in ten, but another choice of orbitals often changes a share by 10 to 60% of itself, and typically moves a centre by 0.1 eV, or by 0.3 for an early metal's d and 0.7 for a metal's p."}, "notes": ["Our DFT code projects the states on free atoms' orbitals, made orthogonal by Löwdin's method, and our own script averages over energy, so counts and shares are approximate.", "A shell's centre is the mean energy of the middle 80% of its filled states, over all its element's atoms, and its marks are the means around their 10% and 90% points. Its count includes its share of the bonds, so a formally empty shell has one too.", "In our tests against measurement (in arXiv:1505.05245 and arXiv:2007.11150), r²SCAN put the d states of Zn and Cd 1.6 to 3.2 eV too high.", "Energies are from the valence-band top, and states are counted down to −12 eV, or −17 for K 3p, Zn 3d and Cl 3p. A shell may have gaps between its marks, so its centre is a mean and needn't be a level. Weight in a distant band can pull a mark far out, and the centre too.", "The shares of the highest filled and the lowest empty state are means over any states that are degenerate with them. Those within 0.3 eV can differ, since a flatter band nearby can outweigh that state.", "The remaining notes are on the crystal's structure and ground state.", "r²SCAN+rVV10 puts Cu's and Ag's filled d levels too high, so such a compound's gap is typically 1 to 2 eV too narrow, and can close."], "caution": "Some of these results are doubtful; see the notes after them.", "structure": {"cell": {"a": 6.381, "b": 6.854, "c": 8.248, "beta": 106.2}, "sites": [["K", "2e", 0.2402, 0.25, 0.0574], ["Ag", "2e", 0.2131, 0.25, 0.5516], ["Zn", "2e", 0.7746, 0.25, 0.6745], ["Cl", "2e", 0.5375, 0.25, 0.418], ["Cl", "2e", 0.6034, 0.25, 0.8784], ["Cl", "4f", 0.0182, -0.002, 0.7234]], "relaxed_in": "r²SCAN+rVV10", "starting_structure": "a calculated one from the Alexandria database"}, "values": {"filled_shells": {"K 3p": {"electrons_per_atom": 6.0, "centre_eV": -12.19, "lower_mark_eV": -12.2, "upper_mark_eV": -12.1}, "Ag 4d": {"electrons_per_atom": 9.9, "centre_eV": -1.36, "lower_mark_eV": -2.9, "upper_mark_eV": -0.3}, "Zn 3d": {"electrons_per_atom": 10.0, "centre_eV": -5.64, "lower_mark_eV": -5.8, "upper_mark_eV": -4.2}, "Cl 3p": {"electrons_per_atom": 5.7, "centre_eV": -2.2, "lower_mark_eV": -4.2, "upper_mark_eV": -0.6}}, "shares_within_0.3_eV_of_the_valence_band_top_percent": {"Ag 4d": 50, "Cl 3p": 48, "the rest": 2}, "shares_within_0.3_eV_of_the_conduction_band_bottom_percent": {"Cl 3p": 9, "the rest": 90}, "shares_of_the_highest_filled_state_percent": {"Cl 3p": 54, "Ag 4d": 45, "Zn 3d": 1, "the rest": 1}, "shares_of_the_lowest_empty_state_percent": {"Cl 3p": 7, "the rest": 93}}, "ground_state": {"method": "r²SCAN+rVV10", "program": "our DFT code", "energy_above_hull_meV_per_atom": 21, "magnetic_order": "none"}, "notes_on_the_results": {"notes": ["The highest energy at which K 3p holds most of the states is −12.13 eV, and the next band begins 6.30 eV above that.", "The rest of the states lies in shells that aren't named, such as most elements' outer s, or in no orbital, as between the atoms. At the conduction-band bottom it is so large that the named shells are a poor description. Most metals' empty p shells aren't projected on, so their neighbours' counts and shares take in part of that weight."]}, "run_times": {"this_property": ["Our DFT code, r²SCAN+rVV10 single point with density of states (14 atoms, 4×4×4 k-mesh, 504-point k-mesh for the density of states): 59 s on 16 vCPUs (Intel Xeon)."]}}